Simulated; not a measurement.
{"material": "amorphous GeO₂", "defect": "Si in place of Ge", "method": "These results are calculated by density functional theory, in the hybrid HSE06 unless a key names another functional. The film is modelled by 6 periodic cells, with no surface, which were chosen from 11 for a low energy and a wide gap. First the learned potential PET-MAD-S 1.6 quenched them from the melt at about 60 K/ps, with springs to keep hot anions from pairing. r²SCAN then aged each by keeping whichever of over 100 local disturbances lowered it, and r²SCAN+rVV10 relaxed it to zero stress. Plain r²SCAN then relaxed its atoms once more. Each site is a random Ge atom of a cell. The film only relaxes about the defect, and isn't melted or annealed with it, so an impurity that was there during growth may be bonded otherwise. Our plane-wave PAW DFT code relaxed each charge at fixed volume and spin, first in r²SCAN (500 eV) from distorted starts and from the neighbouring charges' structures, and then in HSE06 (450 eV) from the best of those, at the k-point (¼, ¼, ¼), with Γ too for the band edges. Spin–orbit coupling and zero-point motion are left out. Charged cells have Kumagai and Oba's correction, and vertical levels that of Gake et al., both in our own code, with the film's dielectric constants from perturbation theory in r²SCAN, at Γ in one to three of its cells.", "known_error": "In our tests, mostly on vacancies, H and main-group guests in oxides and nitrides, a site's thermodynamic level in HSE06 moved by 0.05 eV in VASP at the same structures (root mean square), by 0.2 in a cell four times as large, and by 0.2 with 60% more starts, which moved a mean of six sites by 0.1. Most hardly moved, and a few by 1 eV or more. Those starts moved HSE06's vertical levels by 0.4 eV, and formation energies in both HSE06 and r²SCAN by 0.2, apart from two sites in Si₃N₄. Where we compared them, HSE06's gaps of such cells lay from about 1.5 eV under measured ones (SiO₂ and AlN) to about 1 over (Nb₂O₅), so whether a level near an edge is in a real film's gap isn't settled.", "check_against_measurements": "In HSE06, eleven vertical levels in amorphous oxides were 0.9 eV from measured absorption, photoemission and detrapping energies (root mean square), which misses our bar of 0.6, though an absorption also has the attraction that these leave out. The error in a change was 1.2 eV, against 2.1 for predicting none. HSE06's thermodynamic levels in two silicate glasses failed against redox potentials in melts: under 80% of pairs were in order, and changes were worse than predicting none. A melt compensates each charge and these cells don't, and the errors follow the defect's charge, by about 1 eV for each unit.", "definitions": "A level is the Fermi level at which two relaxed charges are equal in energy, whatever barrier lies between them. A vertical level keeps the atoms of its first charge, and has no attraction between electron and hole. Each method's edges are its own highest filled and lowest empty levels of the same cell with nothing added. They can be tail states, and they and the film's own traps can lie on the miscoordinated atoms that a fast quench leaves. U is the level at which a charge gains an electron less that at which it loses one. It is given only at sites where every carrier is on or beside the defect, and the spin on the Si changes in both steps with no bond between anions made or broken, so its mean needn't be the difference of the mean levels. A carrier counts as spread if under about half of it lies in a sphere of 15 atoms' volume. So small a cell can't hold a shallow, hydrogen-like state. A state with no unpaired electron is spin-restricted. Each method has its own state of each charge, which is the lowest that it found, except that one with a spread carrier has to be 0.7 eV lower to count, and one with a carrier trapped elsewhere 0.5 eV. Charges that weren't tried can be lower, as the film itself can trap further carriers. A bond is any contact within 0.45 Å of the covalent radii's sum that no third atom bridges at over 80°. Formation energies have the Fermi level at the method's own valence edge, and exchange atoms with Si and Ge. They leave out what the glass itself gained, where undoing the defect shows a gain. If the Si held all the change, its formal valence would be the charge plus 4. An atom's spin or share is that in its Voronoi cell.", "charges_tried": ["+1", "0", "−1", "−2"], "site": "1 of 6", "place_angstrom": [8.21, 2.91, 2.11], "bonds_of_the_Ge_that_was_there_in_r2scan": "O at 1.74, O at 1.75, O at 1.75, O at 1.75 Å", "the_host_cells_atoms_by_number_of_bonds_in_r2scan": {"Ge": {"4": 36}, "O": {"2": 72}}, "structure_before_relaxing_made_from_the_r2scan_host": {"lattice_angstrom": [[11.444, -0.068, -0.373], [-0.068, 12.42, 0.459], [-0.373, 0.459, 12.699]], "positions_angstrom": {"Ge1": [3.76, 1.46, 8.54], "Ge2": [0.64, 10.19, 10.14], "Ge3": [9.76, 11.11, 5.65], "Ge4": [7.08, 12.01, 9.67], "Ge5": [5.91, 4.74, 8.58], "Ge6": [6.96, 0.12, 1.42], "Ge7": [3.32, 8.8, 7.38], "Ge8": [0.88, 7.41, 3.14], "Ge9": [10.49, 8.45, 7.55], "Ge10": [5.76, 1.45, 11.22], "Ge11": [6.03, 5.96, 5.7], "Ge12": [4.54, 4.21, 11.34], "Ge13": [0.27, 11.69, 3.42], "Ge14": [8.16, 3.76, 5.12], "Ge15": [1.44, 3.83, 12.11], "Ge16": [4.86, 7.42, 12.42], "Ge17": [2.68, 9.98, 2.54], "Ge18": [5.54, 9.24, 9.69], "Ge19": [11.09, 4.19, 6.23], "Ge20": [-0.17, 1.21, 6.78], "Ge21": [9.24, 10.26, 10.93], "Ge22": [9.39, 7.96, 2.38], "Ge23": [6.57, 2.08, 7.36], "Ge24": [7.41, 10.18, 3.67], "Ge25": [11.04, 1.77, 0.88], "Ge26": [1.26, 6.89, 6.11], "Ge27": [7.54, 7.35, 8.1], "Ge28": [0.89, 6.27, 0.23], "Ge29": [9.81, 11.58, 0.73], "Ge30": [2.2, 9.34, 12.5], "Ge31": [4.9, 8.51, 4.62], "Ge32": [7.41, 5.89, 1.35], "Ge33": [0.74, 2.91, 9.08], "Ge34": [9.13, 7.42, 12.09], "Ge35": [1.94, 11.64, 7.79], "O36": [2.0, 11.35, 3.38], "O37": [0.73, 11.54, 9.04], "O38": [10.75, 7.72, 3.42], "O39": [8.85, 8.56, 10.79], "O40": [8.56, 11.0, 12.35], "O41": [9.99, 7.98, 0.74], "O42": [-0.13, 2.69, 5.87], "O43": [2.2, 10.05, 10.9], "O44": [10.34, 1.03, 12.32], "O45": [4.0, 8.82, 8.98], "O46": [7.2, 0.84, 10.44], "O47": [-0.19, 7.68, 6.62], "O48": [9.27, 7.39, 8.2], "O49": [3.12, 3.36, 11.92], "O50": [4.82, 2.18, 7.36], "O51": [8.93, 3.19, 3.67], "O52": [0.53, 3.16, 10.78], "O53": [8.59, 9.48, 2.59], "O54": [8.43, 6.52, 2.62], "O55": [9.79, 12.65, 6.44], "O56": [5.65, 8.4, 11.22], "O57": [6.99, 0.42, 7.7], "O58": [0.75, 5.27, 5.72], "O59": [0.22, 4.37, 8.26], "O60": [11.0, 10.74, 1.7], "O61": [6.97, 1.68, 2.2], "O62": [11.59, 8.7, 8.89], "O63": [5.23, 5.09, 7.0], "O64": [6.9, 4.88, 4.66], "O65": [10.4, 6.26, 11.86], "O66": [4.81, 5.71, 12.12], "O67": [1.22, 12.79, 6.71], "O68": [9.61, 2.77, 1.06], "O69": [6.83, 8.86, 8.59], "O70": [6.88, 6.09, 9.13], "O71": [2.57, 7.23, 7.22], "O72": [4.83, 6.77, 4.71], "O73": [4.55, 9.16, 6.2], "O74": [8.69, -0.15, 1.33], "O75": [0.0, 0.98, 2.76], "O76": [1.9, 7.39, 4.55], "O77": [6.58, 8.83, 4.34], "O78": [4.05, 9.3, 3.34], "O79": [2.1, 10.03, 7.13], "O80": [0.99, 2.8, 0.84], "O81": [7.37, 2.39, 5.86], "O82": [7.71, 6.5, 12.42], "O83": [2.35, 2.47, 8.58], "O84": [0.73, 8.37, 12.38], "O85": [6.99, 3.35, 8.51], "O86": [9.37, 4.56, 6.12], "O87": [4.39, 1.25, 10.16], "O88": [9.79, 9.9, 6.9], "O89": [6.29, 11.24, 2.87], "O90": [8.56, 11.1, 9.56], "O91": [7.15, 7.08, 6.42], "O92": [11.1, 10.93, 4.53], "O93": [5.89, 3.14, 11.66], "O94": [1.48, 8.75, 2.23], "O95": [4.52, 4.48, 9.6], "O96": [3.01, 10.24, 0.84], "O97": [10.94, 10.61, 10.99], "O98": [3.29, 8.02, 12.79], "O99": [8.21, 11.12, 4.89], "O100": [0.92, 6.08, 1.99], "O101": [5.96, 0.07, 0.0], "O102": [3.44, 12.25, 8.41], "O103": [5.73, 10.94, 10.03], "O104": [7.15, 4.21, 1.62], "O105": [1.58, 5.57, 12.19], "O106": [-0.32, 1.65, 8.48], "O107": [6.05, 6.98, 1.27], "Si108": [8.21, 2.91, 2.11]}}, "gap_in_hse06_ev": 5.41, "gap_in_r2scan_ev": 4.13, "levels": [{"charges": "+1/0", "above_valence_edge_in_hse06_ev": -0.03, "below_conduction_edge_in_hse06_ev": 5.44, "notes_on_hse06": ["Here it lies below the valence edge, so charge +1 is at best metastable.", "Here the spin changes on the atoms beside the Si, and hardly on the Si itself."]}, {"charges": "0/−1", "above_valence_edge_in_hse06_ev": null, "below_conduction_edge_in_hse06_ev": null, "notes_on_hse06": ["Here there is no value, as a carrier is spread over the cell at charge −1."]}, {"charges": "−1/−2", "above_valence_edge_in_hse06_ev": null, "below_conduction_edge_in_hse06_ev": null, "notes_on_hse06": ["Here there is no value, as a carrier is spread over the cell at charge −1."]}, {"charges": "0/−2", "above_valence_edge_in_hse06_ev": 5.67, "below_conduction_edge_in_hse06_ev": -0.26, "above_valence_edge_in_r2scan_ev": 4.67, "notes_on_hse06": ["Here it lies above the conduction edge, so charge −2 is at best metastable.", "Here a carrier lies mainly on the film's atoms beyond the defect's first neighbours at charge −2, in a trap that the film has anyway or that the defect made."]}], "vertical_levels": [{"from_charge": "+1", "to_charge": "0", "above_valence_edge_in_hse06_ev": 1.46, "below_conduction_edge_in_hse06_ev": 3.95}], "states_in_hse06": [{"charge": "+1", "unpaired_electrons": 1, "carriers": "on or beside the defect", "correction_included_in_hse06_ev": 0.25, "bonds_of_the_added_Si": "O at 1.59, O at 1.59, O at 1.60, O at 1.74 Å", "atoms_with_most_spin": [{"atom": "O61", "spin": 0.79, "from_the_added_atom_angstrom": 1.7, "bonds": "Si at 1.74, Ge at 1.90 Å"}, {"atom": "O51", "spin": 0.11, "from_the_added_atom_angstrom": 1.6, "bonds": "Si at 1.60, Ge at 1.76 Å"}], "other_minima": [{"uncorrected_energy_over_this_in_hse06_ev": -0.34, "unpaired_electrons": 1, "carriers": "some trapped elsewhere in the film"}], "unpaired_electrons_tried_in_either_method": [1], "starts": {"HSE06": 3, "r²SCAN": 9}, "largest_force_ev_per_angstrom": 0.017, "relaxed_positions_of_atoms_that_moved_over_0.15_angstrom": {"O47": [-0.19, 7.53, 6.68], "O51": [8.77, 3.01, 3.62], "O61": [7.13, 1.78, 2.1], "O88": [9.79, 9.77, 6.81], "O101": [5.9, 0.22, 0.03], "O104": [7.38, 4.17, 1.6], "Si108": [8.36, 3.01, 2.08]}}, {"charge": "0", "unpaired_electrons": 0, "lowest_of_the_charges_tried_at_fermi_levels": "throughout the gap", "formation_energy_in_r2scan_ev": -3.63, "bonds_of_the_added_Si": "O at 1.62, O at 1.62, O at 1.62, O at 1.63 Å", "unpaired_electrons_tried_in_either_method": [0], "starts": {"HSE06": 1, "r²SCAN": 6}, "largest_force_ev_per_angstrom": 0.009, "relaxed_positions_of_atoms_that_moved_over_0.15_angstrom": {"O61": [7.11, 1.75, 2.12], "O104": [7.33, 4.18, 1.61]}}, {"charge": "−1", "unpaired_electrons": 1, "carriers": "some spread over the cell", "bonds_of_the_added_Si": "O at 1.62, O at 1.62, O at 1.63, O at 1.63 Å", "atoms_with_most_spin": [{"atom": "Ge13", "spin": 0.02, "from_the_added_atom_angstrom": 5.2, "bonds": "O at 1.75, O at 1.76, O at 1.76, O at 1.76 Å"}], "other_minima": [{"uncorrected_energy_over_this_in_hse06_ev": 0.32, "unpaired_electrons": 1, "carriers": "some trapped elsewhere in the film"}], "unpaired_electrons_tried_in_either_method": [1], "starts": {"HSE06": 3, "r²SCAN": 12}, "largest_force_ev_per_angstrom": 0.008, "relaxed_positions_of_atoms_that_moved_over_0.15_angstrom": {"O47": [-0.19, 7.54, 6.67], "O61": [7.09, 1.75, 2.13], "O104": [7.3, 4.19, 1.62]}}, {"charge": "−2", "unpaired_electrons": 0, "carriers": "some trapped elsewhere in the film", "formation_energy_in_r2scan_ev": 5.72, "correction_included_in_hse06_ev": 1.2, "bonds_of_the_added_Si": "O at 1.57, O at 1.64, O at 1.64, O at 1.65 Å", "trapped_pairs": [{"what": "a pair of electrons", "mainly_on": [{"atom": "Ge6", "share": 0.55, "from_the_added_atom_angstrom": 3.3, "bonds": "O at 1.85, O at 1.90, O at 1.92 Å"}, {"atom": "O61", "share": 0.12, "from_the_added_atom_angstrom": 1.6, "bonds": "Si at 1.57, Ge at 1.90 Å"}, {"atom": "O101", "share": 0.11, "from_the_added_atom_angstrom": 4.3, "bonds": "Ge at 1.69, Ge at 1.92 Å"}, {"atom": "O89", "share": 0.1, "from_the_added_atom_angstrom": 4.3, "bonds": "Ge at 1.73, Ge at 1.85 Å"}]}], "unpaired_electrons_tried_in_either_method": [0, 2], "starts": {"HSE06": 1, "r²SCAN": 19}, "largest_force_ev_per_angstrom": 0.031, "relaxed_positions_of_atoms_that_moved_over_0.15_angstrom": {"Ge4": [6.98, 12.06, 9.9], "Ge6": [5.7, 0.71, 2.0], "Ge7": [3.44, 8.84, 7.27], "Ge10": [5.53, 1.42, 11.46], "Ge21": [9.25, 10.37, 11.12], "Ge24": [7.58, 10.55, 3.4], "Ge25": [10.96, 1.73, 1.02], "Ge29": [9.63, 11.45, 1.18], "Ge31": [5.14, 8.68, 4.53], "O40": [8.56, 10.98, 12.58], "O41": [10.09, 7.81, 0.79], "O44": [9.91, 0.99, 12.65], "O46": [7.01, 0.79, 10.74], "O49": [3.01, 3.34, 11.78], "O51": [8.63, 2.96, 3.6], "O53": [8.55, 9.38, 2.39], "O57": [6.94, 0.5, 7.93], "O60": [11.17, 10.77, 1.71], "O61": [7.37, 1.54, 1.65], "O63": [5.26, 5.24, 7.0], "O66": [4.59, 5.71, 12.12], "O68": [9.71, 2.91, 1.31], "O72": [4.99, 6.92, 4.69], "O73": [4.69, 9.23, 6.15], "O74": [8.84, -0.62, 2.16], "O75": [0.12, 0.99, 2.85], "O77": [6.72, 9.03, 4.06], "O80": [0.95, 2.63, 0.78], "O86": [9.36, 4.48, 5.96], "O88": [10.05, 10.05, 7.03], "O89": [6.15, 11.44, 3.01], "O90": [8.5, 11.23, 9.8], "O98": [3.37, 8.11, 12.91], "O99": [8.23, 10.81, 5.05], "O101": [5.43, 0.18, 0.18], "O104": [7.3, 4.11, 1.6], "O107": [6.08, 6.83, 1.26]}}]}